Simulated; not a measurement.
{"subject": "Diffusion of one Mg adatom on monolayer 1T-SnS₂", "series": ["Adatoms on monolayer 1T-SnS₂, in which the adatom changes", "Mg adatoms on free-standing monolayers, in which the monolayer changes"], "substrate": "The cell has Sn₁₆S₃₂ and one adatom, in 14.62 × 14.62 Å at 60°, and is 18.4 Å high. The sheet is free-standing, with no atom held, and its unstrained r²SCAN+rVV10 lattice constant is 3.655 Å. The clean slab was relaxed in each semilocal method, also from one random shake, which found nothing lower by over 0.02 eV.", "method": {"r²SCAN+rVV10": "Plane-wave PAW in the DFT code, with a cutoff of 450 eV (the middle of a smooth one), 2 × 2 k-points centred on Γ, Gaussian smearing of 0.01 eV extrapolated to zero, and a dipole correction. Spin is collinear, with a free moment. Each site and saddle is converged to 0.03 eV/Å on DFT's own forces, and each saddle's DFT curvature along its path is negative or nearly zero, unless a doubt says otherwise. Forces had an SCF tolerance of 1e-6 eV an atom, which is looser than the default. Each energy had the default, and the program's search for lower electronic states.", "rev-vdW-DF2": "Converged in the same way at its own lattice constant (+0.8%), with a cutoff of 420 eV. Its points began at r²SCAN+rVV10's, and it had no search of its own for other sites or paths.", "PBEsol": "Converged in the same way at its own lattice constant (-0.3%), with a cutoff of 420 eV. Its points began at r²SCAN+rVV10's, and it had no search of its own for other sites or paths.", "HSE06+D3(BJ)": "Single points on r²SCAN+rVV10's structures, at 420 eV, with the search for lower electronic states. D3 has its published weights, under which its coefficients can jump along a path, so the barriers are HSE06's without it. Only each route's highest saddle was repeated.", "search": "The learned potential PET-MAD-S v1.6.0 and then PET-OMat-S v1.0.0, corrected to this case's 26 r²SCAN+rVV10 points, proposed the structures. From 8 unlike places it found 3 sites and traced 4 paths between sites. Exchange with the surface's atoms isn't covered. Every energy here is DFT's, but which sites a saddle joins, and the stability of each point in other directions, rest on that corrected potential.", "left_out": "The energies have no zero-point or thermal part, and no spin–orbit coupling. The cell is neutral, and the surface has no defects but those named."}, "known_errors": ["Against 87 measured barriers on flat faces, mostly of metals, r²SCAN+rVV10's median error is 26% (0.08 eV), more often too high than too low, which misses our mark of 20%. Between cases that share an adatom or a substrate and differ by over 0.1 eV, it has the right order in 169 of 186 pairs, with a mean error of 47% of the mean difference. The measurements have errors too, and those of different laboratories sometimes differ severalfold. Only 9 of them aren't on metals (Ge(001), Si(001), TiO2(110), graphene), and there the median error is 31% (0.09 eV), or 26% in PBEsol.", "Against 26 measured adsorption energies of metal atoms, nearly all on metals, r²SCAN+rVV10's median error is 26% (0.53 eV; always guessing the measured median gives 15%), and it binds too strongly in 21. That misses our mark of 10%.", "A harder search from other starts, begun on another potential, was made for 10 random cases of this sort. It changed 1 of 8 barriers by over 0.03 eV (+0.03 eV), and 1 more had a value in only one of the searches. Rearranged structures are only met by chance, and it met one over 0.1 eV below the usual search's lowest in none of those cases. In one its lowest site was 0.4 eV (15%) higher.", "In 5 random cases on sheets, a wider cell changed barriers by a mean of 0.01 eV (2% of their mean size) and at most 0.02 eV, and adsorption energies by a mean of 0.03 eV (1% of their mean size) and at most 0.08 eV. In 1 case the larger cell gave no barrier."], "meanings": "An adsorption energy is from the clean slab and the free atom, and is negative where the atom binds. A barrier for hopping is the highest saddle on the lowest route that was found from the adatom's lowest site to a copy of it, less that site's energy. A structure counts as rearranged, and not as a site, if an atom of the slab has left its place, or if the adatom lies over 2 Å below where it would touch the slab from above (by covalent radii).", "doubts": ["Some of these results are doubtful; see the notes after them."], "energies_eV": {"barrier for hopping, in the easiest direction": {"r²SCAN+rVV10": 0.797, "rev-vdW-DF2": 0.72, "PBEsol": 0.677, "HSE06": 0.775}, "adsorption energy": {"r²SCAN+rVV10": -2.359, "rev-vdW-DF2": -2.22, "PBEsol": -2.265, "HSE06+D3(BJ)": -2.378}}, "agreement_between_methods": ["The barrier for hopping spans 0.120 eV among these 4 methods, or 16% of their mean size.", "The adsorption energy spans 0.158 eV among these 4 methods, or 7% of their mean size.", "They agree on the sign of each energy that more than one of them gives."], "rates_per_second": {"about": "At 25, 100, 250 and 400 °C, for crossing one copy of that saddle from the site that its barrier counts from, by transition-state theory with no tunnelling or recrossing. Every method takes r²SCAN+rVV10's prefactors, which treat the adatom alone, on a held slab, as a quantum harmonic oscillator. The prefactors haven't been checked against measurements, and an error of 0.1 eV in a barrier changes a rate 49-fold at 25 °C and 5.6-fold at 400 °C.", "hopping, in the easiest direction": {"prefactor": "7.9e12, 7.8e12, 7.7e12, 7.7e12 (from vibrations of 7.3, 9.0 and 9.0 THz at the site, and 6.4 and 12.0 THz across the saddle)", "r²SCAN+rVV10": "2.7e-1, 1.3e2, 1.6e5, 8.3e6", "rev-vdW-DF2": "5.3e0, 1.5e3, 9.0e5, 3.1e7", "PBEsol": "2.8e1, 5.6e3, 2.3e6, 6.6e7", "HSE06": "6.3e-1, 2.7e2, 2.6e5, 1.2e7", "fastest_over_slowest": "1.1e2, 42, 14, 7.9"}}, "routes_in_r²SCAN+rVV10": {"barrier for hopping, in the easiest direction": "Routes of this height span the whole plane. On the corrected potential one of them has 3 moves, of 1.7, 0.7 and 1.7 Å, and advances by (1.8, -3.2) Å."}, "sites_and_saddles_in_r²SCAN+rVV10": {"lowest site": {"nearest_neighbours_A": "1 S at 2.41, 2 S at 2.42, 1 Sn at 2.73", "height_over_the_clean_slab's_outermost_atom_A": 0.51, "most_displaced_atom_of_the_slab": "Sn, by 0.75 Å", "adatom's_Bader_charge_e": 1.66, "adatom's_Hirshfeld_moment_muB": 0.0, "highest_filled_and_lowest_empty_level_at_the_sampled_k_points_from_the_vacuum_eV": {"r²SCAN+rVV10": [-5.61, -4.85], "HSE06+D3(BJ)": [-5.81, -4.63]}, "atoms_around_the_adatom_A": "Mg 0.00 0.00 0.00; S 2.07 1.20 -0.34; S 0.00 -2.39 -0.34; S -2.07 1.19 -0.34; Sn 0.00 0.00 -2.73; Sn 1.83 3.18 -1.95; Sn 3.67 -0.01 -1.95; Sn 1.84 -3.18 -1.95; Sn -1.83 3.18 -1.96; Sn -1.84 -3.18 -1.95; Sn -3.67 -0.01 -1.96"}, "saddle of the hop": {"energy_over_the_lowest_site_eV": 0.797, "place": "0.9 Å from the site above a chalcogen of the lower plane", "nearest_neighbours_A": "2 S at 2.33, 1 Sn at 2.79", "height_over_the_clean_slab's_outermost_atom_A": 0.67, "most_displaced_atom_of_the_slab": "S, by 0.58 Å", "adatom's_Bader_charge_e": 1.66, "adatom's_Hirshfeld_moment_muB": 0.0, "highest_filled_and_lowest_empty_level_at_the_sampled_k_points_from_the_vacuum_eV": {"r²SCAN+rVV10": [-5.43, -4.85], "HSE06+D3(BJ)": [-5.62, -4.65]}, "adatom's_rough_share_of_the_motion_along_the_path": 0.79, "atoms_around_the_adatom_A": "Mg 0.00 0.00 0.00; S -1.10 -2.02 -0.42; S 1.20 1.96 -0.42; Sn -1.10 0.64 -2.49; S 2.44 -1.41 -0.59; Sn 0.76 -2.59 -2.14; Sn 2.62 0.64 -2.14; S -3.01 1.74 -0.59; S 0.96 -0.55 -3.69"}, "other site 1": {"energy_over_the_lowest_site_eV": 0.672, "place": "the site above a chalcogen of the lower plane", "nearest_neighbours_A": "3 S at 2.38", "height_over_the_clean_slab's_outermost_atom_A": 1.17, "most_displaced_atom_of_the_slab": "Sn, by 0.14 Å", "adatom's_Bader_charge_e": 1.64, "adatom's_Hirshfeld_moment_muB": 0.03, "cell's_moment_muB": 0.5, "atoms_around_the_adatom_A": "Mg 0.00 0.00 0.00; S 0.00 2.14 -1.04; S 1.85 -1.07 -1.04; S -1.85 -1.07 -1.04; Sn -1.87 1.08 -2.62; Sn 1.87 1.08 -2.62; Sn 0.00 -2.16 -2.62; S 0.00 0.00 -4.00"}, "other site 2": {"energy_over_the_lowest_site_eV": 0.74, "place": "0.4 Å from the site above a chalcogen of the lower plane", "nearest_neighbours_A": "2 S at 2.35, 1 S at 2.50, 1 Sn at 2.95", "height_over_the_clean_slab's_outermost_atom_A": 0.8, "most_displaced_atom_of_the_slab": "S, by 0.55 Å", "adatom's_Bader_charge_e": 1.67, "adatom's_Hirshfeld_moment_muB": 0.0, "highest_filled_and_lowest_empty_level_at_the_sampled_k_points_from_the_vacuum_eV": {"r²SCAN+rVV10": [-5.21, -4.82]}, "atoms_around_the_adatom_A": "Mg 0.00 0.00 0.00; S 0.76 2.16 -0.53; S -1.50 -1.74 -0.53; S 2.08 -1.20 -0.68; Sn -1.55 0.90 -2.35; Sn 0.34 -2.36 -2.27; Sn 2.21 0.89 -2.27; S 0.52 -0.30 -3.73; S -3.49 2.01 -0.72"}}, "clean_surface": {"band_edges_on_a_Γ_centred_3x3_mesh_from_the_vacuum_eV": {"r²SCAN+rVV10": [-7.12, -5.16], "HSE06+D3(BJ)": [-7.41, -4.94]}, "the_same_at_the_k_points_of_the_adatom's_runs,_which_can_miss_the_edges": {"r²SCAN+rVV10": [-7.12, -5.16], "HSE06+D3(BJ)": [-7.41, -4.94]}}, "free_atom": {"moment_muB": {"r²SCAN+rVV10": 0.0, "rev-vdW-DF2": 0.0, "PBEsol": 0.0, "HSE06+D3(BJ)": 0.0}}, "notes_on_the_results": {"doubts": ["In r²SCAN+rVV10 the other site 1 has partly filled or nearly touching levels, so the energy and moment there may depend on the cell and the k-mesh, and no polaron was sought."]}, "run_times": ["r²SCAN+rVV10 scan of a sheet's lattice constant in the DFT code (3 atoms): 14 s on 8 vCPUs (AMD EPYC).", "r²SCAN+rVV10 relaxation of a clean slab (48 atoms): 58 s on 16 vCPUs (AMD EPYC).", "search for sites and paths on the learned potential PET-MAD-S v1.6.0 (49 atoms): 78 s on 8 vCPUs (AMD EPYC).", "r²SCAN+rVV10 single points that steer the search in the DFT code, 4 runs (49 atoms): 9 to 11 s each on one H100.", "search for sites and paths on the learned potential PET-MAD-S v1.6.0, corrected to the DFT points so far, 2 runs (49 atoms): 97 to 246 s each on 8 vCPUs (AMD EPYC, Intel Xeon).", "r²SCAN+rVV10 points that settle a minimum, and its search for lower states, in the DFT code, 3 runs (49 atoms): 26 to 33 s each on one H100.", "r²SCAN+rVV10 points that settle a saddle, and its search for lower states, in the DFT code, 2 runs (49 atoms): 41 to 54 s each on one H100.", "search for sites and paths on the learned potential PET-OMat-S v1.0.0, corrected to the DFT points so far, 3 runs (49 atoms): 100 to 106 s each on 8 vCPUs (AMD EPYC, Intel Xeon).", "r²SCAN+rVV10 single point of a clean slab, with the search for lower states, in the DFT code (48 atoms): 44 s on 16 vCPUs (AMD EPYC).", "r²SCAN+rVV10 states of a free atom in the DFT code (1 atoms): 36 s on 8 vCPUs (AMD EPYC).", "r²SCAN+rVV10 single point of a clean slab, for its band edges, in the DFT code (48 atoms): 8 s on one H200.", "r²SCAN+rVV10 single points for the adatom's vibrations in the DFT code, 2 runs (49 atoms): 18 s each on one H100.", "rev-vdW-DF2 scan of a sheet's lattice constant in the DFT code (3 atoms): 21 s on 8 vCPUs (AMD EPYC).", "rev-vdW-DF2 relaxation of a clean slab, 2 runs (48 atoms): 14 to 67 s each on 16 vCPUs (AMD EPYC).", "rev-vdW-DF2 single point of a clean slab, with the search for lower states, in the DFT code (48 atoms): 38 s on 16 vCPUs (AMD EPYC).", "rev-vdW-DF2 states of a free atom in the DFT code (1 atoms): 15 s on 8 vCPUs (AMD EPYC).", "rev-vdW-DF2 points that settle a minimum, and its search for lower states, in the DFT code (49 atoms): 22 s on one H100.", "rev-vdW-DF2 points that settle a saddle, and its search for lower states, in the DFT code, 2 runs (49 atoms): 23 to 45 s each on one H100.", "PBEsol scan of a sheet's lattice constant in the DFT code (3 atoms): 15 s on 8 vCPUs (AMD EPYC).", "PBEsol relaxation of a clean slab, 2 runs (48 atoms): 8 to 37 s each on 16 vCPUs (AMD EPYC).", "PBEsol single point of a clean slab, with the search for lower states, in the DFT code (48 atoms): 32 s on 16 vCPUs (AMD EPYC).", "PBEsol states of a free atom in the DFT code (1 atoms): 6 s on 8 vCPUs (AMD EPYC).", "PBEsol points that settle a minimum, and its search for lower states, in the DFT code (49 atoms): 21 s on one H100.", "PBEsol points that settle a saddle, and its search for lower states, in the DFT code, 2 runs (49 atoms): 21 to 35 s each on one H100.", "HSE06+D3(BJ) single point of a clean slab, with the search for lower states, in the DFT code (48 atoms): 22 s on one H200.", "HSE06+D3(BJ) states of a free atom in the DFT code (1 atoms): 37 s on 8 vCPUs (AMD EPYC 9755).", "HSE06+D3(BJ) single point of a clean slab, for its band edges, in the DFT code (48 atoms): 8 s on one H200.", "HSE06+D3(BJ) single points, with the search for lower states, in the DFT code (49 atoms): 31 s on one H100."]}